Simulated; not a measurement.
{"material": "amorphous Hf₂Si₂O₅N₂", "defect": "interstitial Na", "method": "These results are calculated by density functional theory, in the hybrid HSE06 unless a key names another functional. The film is modelled by 6 periodic cells, with no surface, which were chosen from 12 for a low energy, a wide gap and few dangling bonds. First the learned potential PET-MAD-S 1.6 quenched them from the melt at about 70 K/ps, with springs to keep hot anions from pairing. r²SCAN then aged each by keeping whichever of over 100 local disturbances lowered it, and r²SCAN+rVV10 relaxed it to zero stress. Plain r²SCAN then relaxed its atoms once more. Each site is a random hollow of a cell. The film only relaxes about the defect, and isn't melted or annealed with it, so an impurity that was there during growth may be bonded otherwise. The search can move the defect by a bond or more, and to another place at each charge. Our plane-wave PAW DFT code relaxed each charge at fixed volume and spin, first in r²SCAN (500 eV) from distorted starts and from the neighbouring charges' structures, and then in HSE06 (450 eV) from the best of those, at Γ. Spin–orbit coupling and zero-point motion are left out. Charged cells have Kumagai and Oba's correction, and vertical levels that of Gake et al., both in our own code, with the film's dielectric constants from perturbation theory in r²SCAN, at Γ in one to three of its cells.", "known_error": "In our tests, mostly on vacancies, H and main-group guests in oxides and nitrides, a site's thermodynamic level in HSE06 moved by 0.05 eV in VASP at the same structures (root mean square), by 0.2 in a cell four times as large, and by 0.2 with 60% more starts, which moved a mean of six sites by 0.1. Most hardly moved, and a few by 1 eV or more. Those starts moved HSE06's vertical levels by 0.4 eV, and formation energies in both HSE06 and r²SCAN by 0.2, apart from two sites in Si₃N₄. Where we compared them, HSE06's gaps of such cells lay from about 1.5 eV under measured ones (SiO₂ and AlN) to about 1 over (Nb₂O₅), so whether a level near an edge is in a real film's gap isn't settled.", "check_against_measurements": "We found no measured level of an identified defect in an amorphous nitride. In HSE06, eleven vertical levels in amorphous oxides were 0.9 eV from measured absorption, photoemission and detrapping energies (root mean square), which misses our bar of 0.6, though an absorption also has the attraction that these leave out. The error in a change was 1.2 eV, against 2.1 for predicting none. HSE06's thermodynamic levels in two silicate glasses failed against redox potentials in melts: under 80% of pairs were in order, and changes were worse than predicting none. A melt compensates each charge and these cells don't, and the errors follow the defect's charge, by about 1 eV for each unit.", "definitions": "A level is the Fermi level at which two relaxed charges are equal in energy, whatever barrier lies between them. A vertical level keeps the atoms of its first charge, and has no attraction between electron and hole. Each method's edges are its own highest filled and lowest empty levels of the same cell with nothing added. They can be tail states, and they and the film's own traps can lie on the miscoordinated atoms that a fast quench leaves. U is the level at which a charge gains an electron less that at which it loses one. It is given only at sites where every carrier is on or beside the defect, and the spin on the Na changes in both steps with no bond between anions made or broken, so its mean needn't be the difference of the mean levels. A carrier counts as spread if under about half of it lies in a sphere of 15 atoms' volume. So small a cell can't hold a shallow, hydrogen-like state. A state with no unpaired electron is spin-restricted. Each method has its own state of each charge, which is the lowest that it found, except that one with a spread carrier has to be 0.7 eV lower to count, and one with a carrier trapped elsewhere 0.5 eV. Charges that weren't tried can be lower, as the film itself can trap further carriers. A bond is any contact within 0.45 Å of the covalent radii's sum that no third atom bridges at over 80°. Formation energies have the Fermi level at the method's own valence edge, and exchange atoms with bcc Na. They leave out what the glass itself gained, where undoing the defect shows a gain. If the Na held all the change, its formal valence would be the charge. An atom's spin or share is that in its Voronoi cell.", "charges_tried": ["+1", "0"], "site": "1 of 6", "place_angstrom": [4.13, 4.32, 5.54], "the_host_cells_atoms_by_number_of_bonds_in_r2scan": {"Hf": {"5": 2, "6": 12, "7": 4, "8": 2}, "N": {"3": 13, "4": 7}, "O": {"2": 14, "3": 32, "4": 4}, "Si": {"4": 19, "5": 1}}, "structure_before_relaxing_made_from_the_r2scan_host": {"lattice_angstrom": [[10.863, -0.011, -0.057], [-0.015, 11.334, -0.1], [-0.055, -0.101, 10.907]], "positions_angstrom": {"Hf1": [5.56, 5.99, 1.09], "Hf2": [10.49, 3.2, 0.88], "Hf3": [9.52, 10.22, 4.13], "Hf4": [1.74, 9.05, 3.22], "Hf5": [0.62, 1.36, 3.34], "Hf6": [0.44, 8.53, 8.6], "Hf7": [5.23, 2.88, 7.37], "Hf8": [8.93, 10.75, 7.78], "Hf9": [5.59, 2.89, 0.11], "Hf10": [8.07, 7.49, 9.51], "Hf11": [2.62, 6.98, -0.05], "Hf12": [9.38, 11.02, 0.49], "Hf13": [0.85, 6.94, 5.87], "Hf14": [4.26, 0.03, 8.98], "Hf15": [10.67, 5.39, 9.51], "Hf16": [6.47, 11.1, 5.69], "Hf17": [3.27, 2.99, 2.27], "Hf18": [4.59, 8.29, 8.82], "Hf19": [2.56, 3.46, 9.36], "Hf20": [7.2, 9.18, 2.26], "N21": [7.0, 2.75, 9.11], "N22": [5.1, 4.14, 2.03], "N23": [2.23, 5.58, 9.17], "N24": [4.67, 9.85, 10.13], "N25": [9.68, 6.85, 2.06], "N26": [2.04, 5.26, 6.29], "N27": [10.22, 7.36, 10.27], "N28": [6.91, 11.38, 7.78], "N29": [9.02, 3.53, 5.25], "N30": [5.99, 0.71, 10.44], "N31": [1.25, 2.93, 7.61], "N32": [9.37, 4.76, 0.18], "N33": [6.93, 4.03, 6.92], "N34": [4.03, 9.88, 7.51], "N35": [10.29, 5.86, 4.64], "N36": [5.71, 10.43, 1.79], "N37": [9.92, 0.91, 4.51], "N38": [3.99, 7.01, 7.16], "N39": [10.77, 8.49, 4.27], "N40": [1.44, 8.73, 6.78], "O41": [5.97, 8.06, 5.44], "O42": [4.52, 6.98, 10.51], "O43": [7.49, 5.12, 2.25], "O44": [2.63, 1.54, 3.88], "O45": [8.59, 0.45, 9.8], "O46": [7.48, 9.78, 0.13], "O47": [3.98, 4.35, 7.9], "O48": [4.36, 6.35, 4.48], "O49": [6.58, 3.48, 4.19], "O50": [6.21, 7.43, 2.85], "O51": [7.31, 10.29, 3.91], "O52": [8.21, 5.63, 8.79], "O53": [10.8, 1.52, 9.41], "O54": [7.52, 6.92, 0.5], "O55": [7.28, 5.79, 4.95], "O56": [7.12, 2.6, 1.53], "O57": [4.32, 2.18, 9.01], "O58": [5.87, 4.69, 10.51], "O59": [2.36, 0.46, 9.53], "O60": [0.76, 3.68, 10.27], "O61": [2.21, 8.35, 9.6], "O62": [2.5, 11.21, 5.72], "O63": [3.27, 2.7, 5.91], "O64": [0.99, 5.91, 0.66], "O65": [4.84, 1.06, 6.47], "O66": [6.5, 8.06, 8.6], "O67": [8.31, 7.91, 4.08], "O68": [3.19, 10.23, 2.58], "O69": [10.83, 6.69, 7.71], "O70": [9.93, 1.3, 1.49], "O71": [3.46, 3.32, 0.24], "O72": [1.38, 2.49, 1.76], "O73": [0.21, 10.65, 8.16], "O74": [9.12, 9.87, 2.11], "O75": [4.37, 1.33, 1.89], "O76": [9.16, 8.94, 8.51], "O77": [7.44, 1.4, 5.53], "O78": [3.6, 6.52, 1.88], "O79": [3.47, 8.83, 5.09], "O80": [0.75, 3.29, 4.92], "O81": [4.76, 11.59, 4.2], "O82": [8.56, 10.22, 5.97], "O83": [10.22, 3.71, 2.81], "O84": [2.68, 4.52, 3.42], "O85": [9.56, 3.7, 8.35], "O86": [0.22, 10.55, 10.66], "O87": [1.2, 8.28, 1.44], "O88": [1.98, 7.05, 3.89], "O89": [0.59, 10.74, 3.11], "O90": [9.6, 1.49, 7.09], "Si91": [9.81, 7.2, 3.74], "Si92": [3.15, 6.04, 3.4], "Si93": [1.84, 3.57, 6.14], "Si94": [4.4, 7.53, 5.61], "Si95": [0.8, 0.15, 9.53], "Si96": [2.78, 9.71, 6.39], "Si97": [9.0, 1.84, 5.51], "Si98": [4.45, 11.24, 2.57], "Si99": [10.89, 7.21, 0.93], "Si100": [6.84, 7.2, 4.36], "Si101": [6.62, 3.7, 2.58], "Si102": [10.59, 2.44, 8.05], "Si103": [8.58, 5.79, 1.21], "Si104": [3.05, 5.69, 7.61], "Si105": [5.96, 10.59, 0.13], "Si106": [7.14, 1.05, 9.25], "Si107": [7.87, 4.06, 8.36], "Si108": [10.3, 4.21, 4.35], "Si109": [3.53, 1.07, 5.26], "Si110": [7.45, 4.24, 5.35], "Na111": [4.13, 4.32, 5.54]}}, "gap_in_hse06_ev": 4.63, "gap_in_r2scan_ev": 3.72, "levels": [{"charges": "+1/0", "above_valence_edge_in_hse06_ev": 3.66, "below_conduction_edge_in_hse06_ev": 0.97, "above_valence_edge_in_r2scan_ev": 3.06, "notes_on_hse06": ["Here the spin changes on the atoms beside the Na, and hardly on the Na itself."]}], "vertical_levels": [{"from_charge": "0", "to_charge": "+1", "above_valence_edge_in_hse06_ev": 2.62, "below_conduction_edge_in_hse06_ev": 2.01}], "states_in_hse06": [{"charge": "+1", "unpaired_electrons": 0, "lowest_of_the_charges_tried_at_fermi_levels": "below 3.66 eV", "formation_energy_in_r2scan_ev": -2.56, "correction_included_in_hse06_ev": 0.25, "bonds_of_the_added_Na": "O at 2.17, O at 2.27, O at 2.32, O at 2.34, Hf at 3.17 Å", "unpaired_electrons_tried_in_either_method": [0], "starts": {"HSE06": 1, "r²SCAN": 9}, "largest_force_ev_per_angstrom": 0.016, "relaxed_positions_of_atoms_that_moved_over_0.15_angstrom": {"Hf7": [5.42, 2.76, 7.55], "O47": [4.05, 4.25, 7.8], "Na111": [4.49, 4.33, 4.96]}}, {"charge": "0", "unpaired_electrons": 1, "carriers": "on or beside the defect", "lowest_of_the_charges_tried_at_fermi_levels": "above 3.66 eV", "formation_energy_in_r2scan_ev": 0.5, "bonds_of_the_added_Na": "O at 2.18, O at 2.28, O at 2.35, O at 2.39, Hf at 3.13 Å", "atoms_with_most_spin": [{"atom": "Hf7", "spin": 0.45, "from_the_added_atom_angstrom": 3.1, "bonds": "O at 2.07, O at 2.07, O at 2.14, N at 2.15, N at 2.30, O at 2.82, Na at 3.13 Å"}], "unpaired_electrons_tried_in_either_method": [1], "starts": {"HSE06": 2, "r²SCAN": 17}, "largest_force_ev_per_angstrom": 0.028, "relaxed_positions_of_atoms_that_moved_over_0.15_angstrom": {"Hf7": [5.41, 2.68, 7.56], "O57": [4.24, 2.22, 9.21], "O71": [3.42, 3.46, 0.3], "Na111": [4.52, 4.33, 5.06]}}]}